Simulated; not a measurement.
{"formula": "Sr2PdAu3Sb4", "space_group": "P-4m2", "property": "plasma frequency and Fermi velocity", "method": {"name": "r²SCAN+rVV10", "program": "The DFT code and BoltzTraP2 26.3.1", "known_error": "In our tests on 28 metals, its plasma frequencies missed the measured ones by 13% in the median and were mostly too high, most of all in the magnets Fe and FeSn, at 1.7 and 2.6 times the measured."}, "notes": ["BoltzTraP2 interpolated the bands from 1350 irreducible k-points. The sums over the Fermi surface are at 300 K, without spin–orbit coupling. The plasma frequency is Drude's, unscreened. All electrons are taken to have one mean free path λ, which isn't calculated. Correlations that make electrons heavier are left out."], "structure": {"cell": {"a": 4.675, "c": 11.374}, "sites": [["Sr", "2g", 0, 0.5, 0.2347], ["Pd", "1a", 0, 0, 0], ["Au", "1b", 0.5, 0.5, 0], ["Au", "2g", 0, 0.5, 0.6431], ["Sb", "1c", 0.5, 0.5, 0.5], ["Sb", "1d", 0, 0, 0.5], ["Sb", "2g", 0, 0.5, 0.8753]], "relaxed_in": "r²SCAN+rVV10", "starting_structure": "a calculated one from the Alexandria database"}, "values": {"plasma_frequency_eV": 3.75, "rms_fermi_velocity_1e5_m_per_s": 6.5, "resistivity_times_mean_free_path_1e-16_ohm_m2": 25.3, "lowest_plasma_frequency_eV": 3.19, "highest_plasma_frequency_eV": 4.0, "resistivity_times_mean_free_path_along_best_axis_1e-16_ohm_m2": 22.7, "resistivity_times_mean_free_path_along_worst_axis_1e-16_ohm_m2": 32.8}, "ground_state": {"method": "r²SCAN+rVV10", "program": "dft", "energy_above_hull_meV_per_atom": 85, "magnetic_order": "none"}, "notes_on_the_results": {"notes": ["The plasma frequency is 4.00 eV in the ab plane and 3.19 along c, with a root mean square of 3.75. On their own k-mesh, these sums have 0.32 states per eV and atom at the Fermi level.", "The resistivity times λ is 22.7 × 10⁻¹⁶ Ω m² in the ab plane and 32.8 along c, with a harmonic mean of 25.3."]}, "run_times": {"this_property": ["r²SCAN+rVV10 single point with band energies, 9 runs (10 atoms, 196 k-points): from 11 s (bands at 40 k-points) to 72 s (bands at 1,350 k-points) on 16 vCPUs (AMD EPYC), summing to 5.9 min.", "BoltzTraP2, band interpolation and Boltzmann transport, 5 runs (10 atoms, 6 bands): from 6 s (40 irreducible k-points) to 20 s (1,350 irreducible k-points) on 4 vCPUs (AMD EPYC), summing to 50 s.", "Together these used 98 vCPU-minutes."]}}